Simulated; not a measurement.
{"formula": "Mg4Co2In5", "space_group": "P2/m", "property": "relaxed structure and formation energy", "method": {"name": "r²SCAN", "program": "dft", "known_error": "On magnetic metals in our tests, it missed measured formation enthalpies by 0.08 eV per atom and volumes by 2% on average. Its competing phases and elements may have used any of our builds. Put on one zero, their energies agreed within 0.13 meV per atom in nine of ten, but about one magnetic run in fifty ended in another state."}, "notes": ["A learned potential took the relaxation's first steps, and DFT finished it. No distortion of lower symmetry was looked for, except any that an order of spins or orbitals brings, so the crystal may be unstable against one.", "The hull is built from a list of measured and predicted phases of these elements, in the same method. Most of those were relaxed by a learned potential and then loosely by DFT, which in a few left the potential's cell as it was.", "In our tests the cohesive energies of 22 transition metals missed by 0.4 eV per atom on average, and a compound carries its elements' errors in proportion.", "The states at the Fermi level are averaged over about 0.1 eV.", "A label such as Mg1 counts that element's sites, in the structure's order.", "The formation energy is relative to hcp Mg, ferromagnetic fcc Co (lower in r²SCAN than its usual form) and tetragonal In.", "Our list of phases has no other structure of this formula, so none was compared.", "r²SCAN puts the magnetic metals Cr, Fe and Co too low in energy beside many of their compounds, so one that has been made can seem unstable, most of all where that element is among its competing phases. In our tests, the formation energies of CoSb, Co₂P, Zr₂Co, HfCo₂, FeGe, FeSi and Cr₃Si lay about 0.1 to 0.2 eV per atom above measured ones, but those of Pt's alloys with Cr or Fe (CrPt₃, FePt, FePt₃ and Fe₃Pt) lay about as far below.", "r²SCAN can give a metal moments that are too large, or that the real one lacks, and can choose the wrong order."], "structure": {"cell": {"a": 7.547, "b": 3.205, "c": 9.232, "beta": 94.18}, "sites": [["Mg", "2m", 0.2816, 0, 0.5658], ["Mg", "2m", 0.3126, 0, 0.1542], ["Co", "2n", 0.4376, 0.5, 0.3833], ["In", "1b", 0, 0.5, 0], ["In", "2n", 0.0567, 0.5, 0.333], ["In", "2n", 0.3498, 0.5, 0.8513]], "relaxed_in": "r²SCAN", "before_relaxation": {"source": "a calculated one from the Alexandria database", "space_group": "P2/m", "cell": {"a": 7.523, "b": 3.225, "c": 9.403, "beta": 94.31}, "sites": [["Mg", "2m", 0.2863, 0, 0.564], ["Mg", "2m", 0.3124, 0, 0.1574], ["Co", "2n", 0.4345, 0.5, 0.3816], ["In", "1b", 0, 0.5, 0], ["In", "2n", 0.0564, 0.5, 0.3356], ["In", "2n", 0.3476, 0.5, 0.8469]]}}, "values": {"formation_energy_eV_per_atom": -0.005, "energy_above_hull_meV_per_atom": 98, "cohesive_energy_eV_per_atom": 2.58, "band_gap_eV": 0.0, "states_at_fermi_level_per_eV_per_atom": 0.41, "unenhanced_sommerfeld_coefficient_mJ_per_K2_per_mol_of_atoms": 0.96, "density_g_per_cm3": 5.88, "volume_Å3_per_atom": 20.25, "magnetic_order": "antiferromagnetic", "kind_of_order_is_decided_in_this_method": true, "net_moment_μB_per_formula_unit": 0.0, "dimensions_of_bonding": 3, "is_polar": false, "nearest_neighbours_Å": {"Co–Co": 2.29, "Mg–Co": 2.66, "Co–In": 2.79, "In–In": 3.06}, "neighbours": {"Mg1": "4 Co (2 at 2.66 and 2 at 2.67 Å), 6 In (2 at 3.09, 2 at 3.10 and 2 at 3.21 Å) and 2 Mg at 3.21 Å", "Mg2": "2 Co at 2.76 Å, 8 In at 3.01 to 3.25 Å and 2 Mg at 3.21 Å", "Co": "1 Co at 2.29 Å, 6 Mg (2 at 2.66, 2 at 2.67 and 2 at 2.76 Å) and 2 In at 2.79 and 2.88 Å", "In1": "6 In (2 at 3.06, 2 at 3.07 and 2 at 3.21 Å) and 4 Mg at 3.11 Å", "In2": "1 Co at 2.88 Å, 5 In at 3.07 to 3.40 Å and 6 Mg (2 at 3.08, 2 at 3.09 and 2 at 3.21 Å)", "In3": "1 Co at 2.79 Å, 6 Mg (2 at 3.01, 2 at 3.10 and 2 at 3.25 Å) and 5 In at 3.06 to 3.43 Å"}, "lowest_mixture_of_other_formulas": [{"formula": "Mg3In4", "space_group": "Cmmm", "share_of_atoms": 0.636, "formation_energy_eV_per_atom": -0.123, "structure_is_by_analogy": true}, {"formula": "MgIn", "space_group": "P4/mmm", "share_of_atoms": 0.182, "formation_energy_eV_per_atom": -0.136, "structure_is_from": "the Materials Project"}, {"formula": "Co", "share_of_atoms": 0.182}], "energy_above_that_mixture_meV_per_atom": 98}, "run_times": {"relaxation_and_ground_state": ["The learned potential PET-OMat, first guess at the structure, which DFT may not use (11 atoms): 12 s on 4 vCPUs (AMD EPYC).", "r²SCAN single point, 2 runs (11 atoms): 32 s (48 k-points, spin-polarised) and 40 s (216 k-points, light settings) on 4 vCPUs (Intel Xeon).", "r²SCAN single point, 25 runs (spin-polarised): from 7 s (11 atoms, 216 k-points, light settings) to 56 s (44 atoms, 72 k-points, light settings) on 16 vCPUs, summing to 7.3 min.", "r²SCAN relaxation, 4 runs (spin-polarised): from 22 s (22 atoms, 100 k-points, 6 steps) to 67 s (22 atoms, 200 k-points, 4 steps) on 16 vCPUs, summing to 2.6 min.", "r²SCAN single point with band energies (22 atoms, 200 k-points, bands at 162 k-points, spin-polarised): 64 s on 16 vCPUs (AMD EPYC).", "Together these used 3.0 vCPU-hours."]}}